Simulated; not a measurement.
{"film": "amorphous La₂O₃", "guest": "Mn", "method": "Plane-wave PAW DFT in our DFT code, at Γ, in fixed periodic cells with one added atom of the guest. Many starts were proposed by a learned potential, and r²SCAN found every structure here, with a cutoff of 330 eV, coarse grids and a held total spin. Energies are single points at those structures, with a free spin and the program's search for lower electronic states, in r²SCAN, r²SCAN+rVV10 and PBEsol at 570 eV, and in HSE06 and DD-PBE0 at 510 eV. (The cutoffs are smooth, and the program's warnings quote their upper ends, 10% higher.) Another method may prefer another site, spin or path than r²SCAN's. DD-PBE0 is PBE0 with 1/ε∞ of exact exchange, here 0.24. A full shell with a wide gap was tested for a magnetic state only in r²SCAN. There is no spin–orbit coupling, and no thermal or zero-point term. A cell's highest filled and lowest empty Kohn–Sham levels are given where they lie at the guest, shifted for its images, which can put them outside the gap.", "cells": "The film is modelled by 6 periodic cells, with no surface, which were chosen from 9 for a low energy and a wide gap. First the learned potential PET-MAD-S 1.6 quenched them from the melt at a median rate of about 400 K/ps, with springs to keep hot anions from pairing. r²SCAN, in an earlier build of our DFT code, then aged each by keeping whichever of over 100 local disturbances lowered it, and r²SCAN+rVV10 relaxed it to zero stress. This record uses 2 of them. Cell 2 is left out, as its film partly crystallised during the searches.", "check_against_measurements": "We found no measured energy of solution or charge level to check these against. Ten ions' bonds in silica, two silicate glasses and As₂Se₃ were a mean of 3.7% from those in X-ray absorption, and mostly too long, which missed our mark of 3%. The measured ions have compensating charges nearby, which these lack, and six are in a glass of another composition.", "known_errors": "Cells scatter by a median 0.14 eV, and in 10 trials another seed's first search moved the stablest energy by a mean of 0.15 eV (each about 6% of a typical one), and at worst by 0.65 eV. In cells four times as large, 9 energies at charge +1 moved by a mean of 0.02 eV (about 1%), 16 at +2 by 0.10 eV (2%), and 10 at higher charges by 0.25 eV (5%), and at worst by 0.53 eV. About a tenth of charged sites have a potential that is centred away from the guest, and can be further off. VASP's r²SCAN, at the same structures, differed from 21 energies of solution by a mean of 0.04 eV (1.5%). A search twice as hard found a site over 0.1 eV lower for 16 of 81 charges, and ended that much higher for 3. Real films have rarer and deeper sites, and other defects, than a few small cells do, and their density may differ.", "film_alone": {"atoms_in_a_cell": {"La": 42, "O": 63}, "density_g_per_cm3": 6.2, "r²SCAN_permittivity_at_Γ_as_a_median_of_three_cells": {"static": 26.45, "optical": 4.24}, "gap_at_Γ_eV": {"r²SCAN": 3.77, "r²SCAN+rVV10": 3.68, "PBEsol": 3.3, "HSE06": 4.79, "DD-PBE0": 5.44}}, "definitions": "An energy of solution is that of moving one atom from its own crystal (Mn started in its antiferromagnetic tetragonal (γ) form, which in r²SCAN and r²SCAN+rVV10 slides to bcc, relaxed in each semilocal method on a dense mesh), or from the vacuum, to the lowest site found in a cell. Any electrons go to or from the middle of that method's gap. A real contact sets another Fermi level, and each eV higher adds the charge × 1 eV, so a negative energy needn't mean that the metal dissolves. A charge is the whole cell's, and needn't be the guest's oxidation state. Its images are corrected by Kumagai and Oba's scheme. Charges from 0 to +4 were tried. A learned potential relaxed over 100 starts in a cell, in its voids and its bonds, and at each charge r²SCAN relaxed the lowest few and some others. In cell 2 r²SCAN also started from low sites found there for Ir, Pt and Mg. In cell 3 r²SCAN also started from low sites found there for Pt, Mo and Co. The guest replaces no atom, so a slow reaction with the film could end lower. A charge has values only if r²SCAN leaves no loose electron, hole or spin in the film in at least half of the cells, though the film's own bonds may take up or give a pair of electrons. A level under 0 or over the gap lies in a band. Two of the film's atoms count as bonded up to 0.33 Å over their covalent radii's sum, unless both are Si, Ge, B or P and they share two or more N, O or C neighbours. A bond is listed as broken or made only if their distance also changes by over 0.5 Å, and a metal's contacts with metals, Si or Ge aren't listed.", "stablest_charge_at_mid-gap": {"r²SCAN": "+2", "r²SCAN+rVV10": "+2", "PBEsol": "+2", "HSE06": "+2", "DD-PBE0": "+2"}, "its_mean_energy_of_solution_eV": {"from_its_crystal": {"r²SCAN+rVV10": -1.48}, "from_the_free_atom": {"r²SCAN": -4.5, "r²SCAN+rVV10": -4.93, "PBEsol": -4.94, "HSE06": -4.34, "DD-PBE0": -4.37}}, "references'_moments_μB": {"the_free_atom": 5.0, "an_atom_of_its_crystal": {"r²SCAN": 3.7, "r²SCAN+rVV10": 3.7, "PBEsol": 0.9}}, "mean_charge_levels_over_the_valence_edge_eV": {"r²SCAN": {"+4/+3": 0.82, "+3/+2": 1.55, "+2/+1": 3.07, "+1/0": 3.14}, "r²SCAN+rVV10": {"+4/+3": 0.79, "+3/+2": 1.56, "+2/+1": 3.03, "+1/0": 3.1}, "PBEsol": {"+4/+3": 1.03, "+3/+2": 1.47, "+2/0": 2.69}, "HSE06": {"+4/+3": 1.18, "+3/+2": 1.8, "+2/0": 4.0}, "DD-PBE0": {"+4/+3": 1.52, "+3/+2": 2.15, "+2/0": 4.32}}, "methods_agree_on": {"the_stablest_charge": true, "the_sign_from_its_crystal": true, "the_sign_from_the_free_atom": true}, "by_charge": {"0": {"mean_from_its_crystal_eV": {"r²SCAN": 1.16, "r²SCAN+rVV10": 0.98, "PBEsol": 1.69}, "mean_from_the_free_atom_eV": {"r²SCAN": -2.06, "r²SCAN+rVV10": -2.48, "PBEsol": -2.87, "HSE06": -1.13, "DD-PBE0": -1.18}, "r²SCAN_lowest_sites": {"cell 1": {"film's_bonds_changed": {"broken": {"La–O": 4}, "made": {"La–O": 1}}, "guest's_Bader_charge_e": 0.31, "cell's_moment_μB": 3.0, "guest's_Hirshfeld_moment_μB": 3.26, "highest_filled_level": {"over_the_film's_valence_edge_eV": 2.59, "share_on_the_guest": 0.56}, "atoms_within_3.6_Å_of_the_guest_xyz": "O 1.62 -0.81 0.22; O -1.65 0.81 0.25; La -1.96 -2.34 1.03; La 0.04 -2.44 -2.17; La 2.44 0.75 2.14; O -1.47 -0.78 -2.95; O 0.24 0.62 3.33; La -1.14 3.15 -0.69; La -2.01 1.27 2.50; La -3.15 0.14 -1.57; O 1.58 -0.84 -3.04"}, "cell 3": {"film's_bonds_changed": {"broken": {"La–O": 1}, "made": {"La–O": 1}}, "neighbours_Å": "O 1.95, O 1.96, O 2.10, La 2.99, La 3.42", "guest's_Bader_charge_e": 0.82, "cell's_moment_μB": 5.0, "guest's_Hirshfeld_moment_μB": 3.78}}}, "+1": {"mean_from_its_crystal_eV": {"r²SCAN": -0.09, "r²SCAN+rVV10": -0.28, "PBEsol": 0.71}, "mean_from_the_free_atom_eV": {"r²SCAN": -3.31, "r²SCAN+rVV10": -3.74, "PBEsol": -3.84, "HSE06": -2.72, "DD-PBE0": -2.76}, "r²SCAN_lowest_sites": {"cell 1": {"from_its_crystal_eV": -0.12, "charge_correction_in_that_eV": 0.04, "film's_bonds_changed": {"broken": {"La–O": 15}, "made": {"La–O": 8}}, "guest's_Bader_charge_e": 1.35, "cell's_moment_μB": 4.0, "guest's_Hirshfeld_moment_μB": 4.24, "atoms_within_3.6_Å_of_the_guest_xyz": "O -1.83 -0.59 0.43; O 1.31 -1.29 0.74; O 1.03 0.78 -1.53; O 0.34 1.72 1.04; La -1.51 2.73 -0.76; La 2.80 -1.14 -1.27; La -0.35 -0.07 -3.27; La 1.88 0.08 2.71; La -2.23 0.50 2.54; O -2.21 1.19 -2.33; La 2.42 2.50 -0.42"}, "cell 3": {"charge_correction_in_that_eV": 0.06, "film's_bonds_changed": {"broken": {"La–O": 1}, "made": {"La–O": 1}}, "neighbours_Å": "O 1.94, O 1.97, O 2.10, La 2.96, La 3.39", "guest's_Bader_charge_e": 0.83, "cell's_moment_μB": 4.0, "guest's_Hirshfeld_moment_μB": 3.76, "highest_filled_level": {"over_the_film's_valence_edge_eV": 2.25, "share_on_the_guest": 0.59}, "atoms_within_3.6_Å_of_the_guest_xyz": "O -0.02 -0.67 1.82; O 0.16 1.42 -1.35; O -1.82 -0.82 -0.66; La -2.06 2.08 0.41; La 1.62 -2.76 -1.13; O 0.39 -1.79 -2.92; O -2.95 0.43 1.85; O 2.53 1.85 1.59; O -0.34 3.08 1.68; La -1.67 -0.56 -3.07; La -1.77 -3.06 0.34; La 0.87 1.27 3.24"}}}, "+2": {"mean_from_its_crystal_eV": {"r²SCAN+rVV10": -1.48}, "mean_from_the_free_atom_eV": {"r²SCAN": -4.5, "r²SCAN+rVV10": -4.93, "PBEsol": -4.94, "HSE06": -4.34, "DD-PBE0": -4.37}, "r²SCAN_lowest_sites": {"cell 1": {"from_its_crystal_eV": -1.33, "charge_correction_in_that_eV": 0.17, "film's_bonds_changed": {"broken": {"La–O": 13}, "made": {"La–O": 8}}, "neighbours_Å": "O 1.97, O 1.97, O 2.00, O 2.07, La 3.17", "guest's_Bader_charge_e": 1.35, "cell's_moment_μB": 5.0, "guest's_Hirshfeld_moment_μB": 4.25, "highest_filled_level": {"over_the_film's_valence_edge_eV": 1.23, "share_on_the_guest": 0.55}}, "cell 3": {"charge_correction_in_that_eV": 0.22, "film's_bonds_changed": {"broken": {"La–O": 1}, "made": {"La–O": 1}}, "guest's_Bader_charge_e": 1.35, "cell's_moment_μB": 5.0, "guest's_Hirshfeld_moment_μB": 4.32, "highest_filled_level": {"over_the_film's_valence_edge_eV": 0.97, "share_on_the_guest": 0.54}}}}, "+4": {"mean_from_its_crystal_eV": {"r²SCAN": 0.12, "r²SCAN+rVV10": -0.15, "PBEsol": 0.4}, "mean_from_the_free_atom_eV": {"r²SCAN": -3.1, "r²SCAN+rVV10": -3.61, "PBEsol": -4.15, "HSE06": -2.53, "DD-PBE0": -2.6}, "r²SCAN_lowest_sites": {"cell 1": {"from_its_crystal_eV": 0.05, "charge_correction_in_that_eV": 0.73, "film's_bonds_changed": {"broken": {"La–O": 16}, "made": {"La–O": 12}}, "neighbours_Å": "O 1.74, O 1.76, O 1.79, O 1.80", "guest's_Bader_charge_e": 1.81, "cell's_moment_μB": 3.0, "guest's_Hirshfeld_moment_μB": 2.5, "highest_filled_level": {"over_the_film's_valence_edge_eV": 0.15, "share_on_the_guest": 0.46}, "lowest_empty_level": {"over_the_film's_valence_edge_eV": 1.28, "share_on_the_guest": 0.55}}, "cell 3": {"charge_correction_in_that_eV": 0.92, "film's_bonds_changed": {"broken": {"La–O": 1}, "made": {"La–O": 1}}, "neighbours_Å": "O 1.76, O 1.77, O 1.79, O 1.82", "guest's_Bader_charge_e": 1.8, "cell's_moment_μB": 3.0, "guest's_Hirshfeld_moment_μB": 2.55, "highest_filled_level": {"over_the_film's_valence_edge_eV": -0.04, "share_on_the_guest": 0.42}, "lowest_empty_level": {"over_the_film's_valence_edge_eV": 1.4, "share_on_the_guest": 0.53}, "atoms_within_3.6_Å_of_the_guest_xyz": "O -1.72 -0.31 -0.26; O 0.29 1.58 -0.73; O 0.08 -0.30 1.76; O 0.51 -0.94 -1.47; La -2.00 2.24 0.81; La -1.70 -0.36 -2.85; La 1.87 -2.76 -0.72; La -1.73 -2.94 0.64; O 0.47 -3.33 1.11; La 1.89 0.44 -3.00"}}}}, "doubts": ["Some of these results are doubtful; see the notes after them."], "notes_on_the_results": {"doubts": ["At charge 0 in cell 3, in r²SCAN, r²SCAN+rVV10, PBEsol, HSE06 and DD-PBE0, an electron lies in the film, away from the guest.", "At charge +1 in cell 1, in r²SCAN, r²SCAN+rVV10, PBEsol, HSE06 and DD-PBE0, an electron lies in the film, away from the guest."]}, "run_times": ["the guest's starting places, by geometry alone, 2 runs: 5 to 8 s each on 4 vCPUs (AMD EPYC 9755).", "relaxations with a learned potential, and not DFT, 20 runs (106 atoms): 5 to 20 s each on one shared H100.", "relaxations at each charge, in r²SCAN at the searches' cutoff, in our DFT code, 2 runs (106 atoms): 440 to 534 s each on one H100.", "relaxations at each charge, in r²SCAN at the searches' cutoff, in our DFT code, 6 runs (106 atoms): 943 to 8,679 s each on 4 vCPUs (AMD EPYC, AMD EPYC 9755).", "single points in r²SCAN, then r²SCAN+rVV10, then PBEsol, with the search for lower states, in our DFT code, 12 runs (105 to 106 atoms): 85 to 825 s each on 8 vCPUs (AMD EPYC, AMD EPYC 9755).", "single points in HSE06, then DD-PBE0, with the search for lower states, in our DFT code, 2 runs (105 atoms): 14 to 15 s each on one H200.", "relaxations of the film with the guest taken out, in r²SCAN at the searches' cutoff, in our DFT code, 2 runs (105 atoms): 1,133 to 1,337 s each on 4 vCPUs (AMD EPYC 9755).", "single points in r²SCAN, with the search for lower states, in our DFT code, 2 runs (105 atoms): 100 to 515 s each on 8 vCPUs (AMD EPYC 9755).", "single points in HSE06, then DD-PBE0, with the search for lower states, in our DFT code, 10 runs (106 atoms): 35 to 56 s each on one H100.", "the free atom in r²SCAN, in our DFT code (1 atoms): 28 s on 8 vCPUs (AMD EPYC).", "the free atom in r²SCAN+rVV10, in our DFT code (1 atoms): 37 s on 8 vCPUs (AMD EPYC).", "the free atom in PBEsol, in our DFT code (1 atoms): 21 s on 8 vCPUs (AMD EPYC).", "the free atom in HSE06, in our DFT code (1 atoms): 31 s on 8 vCPUs (AMD EPYC).", "the free atom in DD-PBE0, in our DFT code (1 atoms): 72 s on 8 vCPUs (Intel Xeon).", "the guest's own crystal, relaxed in r²SCAN, in our DFT code (2 atoms): 22 s on 8 vCPUs (AMD EPYC).", "the guest's own crystal, relaxed in r²SCAN+rVV10, in our DFT code (2 atoms): 30 s on 8 vCPUs (AMD EPYC).", "the guest's own crystal, relaxed in PBEsol, in our DFT code (2 atoms): 14 s on 8 vCPUs (AMD EPYC)."]}